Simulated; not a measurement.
{"formula": "SnV4S8", "space_group": "F-43m", "property": "surface energy and band edges", "of": {"face": "(1 1 0)", "termination": "S (out of VS), with half a plane of S at 0.22 Å, V (out of VS) at 0.47 Å, SnV2S4 at 1.96 Å, VS at 3.48 Å, 2 S at 3.71 Å, VS at 3.95 Å and SnV2S4 at 5.47 Å beneath it as cut"}, "method": {"name": "r²SCAN on a slab, with HSE06 for the band edges that are marked so", "program": "dft", "known_error": "Magnets with a gap are untested, and on ten faces of other crystals ionisation energies were on average 0.8 eV too low in r²SCAN and 0.4 eV off in HSE06, and up to 1.7 and 1.1 too low."}, "notes": ["Those differ slightly, which adds to the error of any difference between the runs, and can by itself fail a check.", "The moments are sizes, for each element's outermost atoms, however deep those lie. Each is within a sphere whose radius is about 0.4 of its atom's shortest bond, so a change in that bond at the face changes the value by that alone.", "The cut isn't flat, but goes round some atoms.", "The cut breaks 11.3 V–S (2.57 Å) bonds per nm², for the two new faces together.", "The slab's atoms weren't shaken in DFT, so any distortion that orders the orbitals at the face may have been missed. In our tests with a U on six faces whose ions have a choice of orbitals, shaking lowered two surface energies, by 12 and 23%.", "The slab is bare and stoichiometric. A learned potential (PET-OMat) chose its cut and starting positions, from which r²SCAN relaxed it, with its middle held. A reconstruction may have been missed.", "The values leave out spin–orbit coupling.", "The remaining notes are on the crystal's structure and ground state.", "r²SCAN can choose the wrong magnetic order, or give one to a crystal that really has none."], "caution": "Some of these results are doubtful; see the notes after them.", "structure": {"cell": {"a": 9.986}, "sites": [["Sn", "4a", 0, 0, 0], ["V", "16e", 0.3924, 0.3924, 0.3924], ["S", "16e", 0.1396, 0.1396, 0.1396], ["S", "16e", 0.6236, 0.6236, 0.6236]], "relaxed_in": "r²SCAN", "starting_structure": "a calculated one, made by putting other elements into a structure from the Materials Project or the Crystallography Open Database and relaxing it with the learned potential PET-OMat", "slab": {"atoms": 78, "thickness_A": 21.1, "surface_cell": {"a": 7.02, "b": 10.1, "gamma": 90.0}}}, "values": {"surface_energy_J_per_m2": 0.54, "ionisation_energy_eV": 5.46, "electron_affinity_eV": 5.22, "ionisation_energy_hse06_eV": 6.04, "electron_affinity_hse06_eV": 4.84, "gap_at_face_eV": 0.24, "tensile_surface_stress_averaged_over_directions_N_per_m": 0.5, "outer_atoms_move_out_from_slab_middle_A": {"S": -0.08}, "moment_within_spheres_of_topmost_atoms_μB": {"V": 0.9}, "their_moment_within_spheres_in_the_crystal_μB": {"V": 1.45}}, "ground_state": {"method": "r²SCAN", "program": "dft", "energy_above_hull_meV_per_atom": 12, "magnetic_order": "antiferromagnetic"}, "notes_on_the_results": {"notes": ["The slab was started in the crystal's magnetic order, and no other was tried, but the spins of some V atoms near a face turned over.", "In HSE06 the crystal and the slab may have their open shells in different states, so its band edges are less sure.", "The remaining notes are on the crystal's structure and ground state.", "In its magnetic order, a distortion strains the crystal by up to 1.1% and shifts atoms by up to 0.04 Å, which is averaged out in the structure that is given.", "Calculated moments can open a gap as narrow as this crystal's in one that is really a metal, as r²SCAN's do in TaSe₂, though a real gap may also be wider."]}, "run_times": {"this_property": ["The learned potential PET-OMat, first guess at the structure, which DFT may not use (26 atoms): 9 s on 4 vCPUs (AMD EPYC).", "The learned potential PET-OMat, screening and relaxations of candidate slabs, 4 runs: from 64 s (at most 96 atoms, 1 face) to 3.8 min (at most 200 atoms, 2 faces) on 16 vCPUs (AMD EPYC), summing to 10 min.", "r²SCAN relaxation in a fixed cell, 5 runs (spin-polarised, cell with vacuum): from 89 s (52 atoms, 16 k-points, 6 steps) to 12 min (130 atoms, 9 k-points, 6 steps) on 16 vCPUs (Intel Xeon), summing to 27 min.", "r²SCAN single point, 12 runs (spin-polarised): from 19 s (26 atoms, 60 k-points) to 11 min (130 atoms, 9 k-points, cell with vacuum) on 16 vCPUs (Intel Xeon), summing to 27 min.", "r²SCAN single point with band energies, 3 runs (spin-polarised, cell with vacuum): from 2.8 min (78 atoms, 16 k-points, bands at 10 k-points) to 17 min (130 atoms, 9 k-points, bands at 10 k-points) on 16 vCPUs (Intel Xeon), summing to 26 min.", "r²SCAN single point with band energies, 2 runs (26 atoms, bands at 1 k-point, spin-polarised): 36 s (18 k-points) and 45 s (32 k-points) on 4 vCPUs (Intel Xeon).", "HSE06 single point with band energies (26 atoms, 18 k-points, bands at 4 k-points, spin-polarised): 9.0 min on 16 vCPUs (Intel Xeon).", "PBEsol+U single point, 3 runs (26 atoms, 4 k-points, spin-polarised): 20 to 33 s each on 4 vCPUs (AMD EPYC), summing to 75 s.", "PBEsol+U search for the lowest filling of the orbitals (26 atoms, 4 k-points, spin-polarised, light settings): 6.8 min on 4 vCPUs (AMD EPYC).", "PBEsol+U single point (26 atoms, 4 k-points, spin-polarised): 18 s on 4 vCPUs (AMD EPYC).", "HSE06 single point with band energies (26 atoms, 18 k-points, bands at 4 k-points, spin-polarised): 2.6 min on 16 vCPUs (Intel Xeon).", "HSE06 single point, 3 runs (spin-polarised, cell with vacuum): from 22 min (52 atoms, 9 k-points) to 30 min (52 atoms, 6 k-points) on 16 vCPUs (Intel Xeon), summing to 76 min.", "r²SCAN relaxation in a fixed cell (52 atoms, 12 k-points, spin-polarised, cell with vacuum, 6 steps): 25 min on 16 vCPUs (Intel Xeon).", "Together these used 55 vCPU-hours.", "These runs were for 3 cuts of its faces together."]}}